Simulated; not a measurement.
{"formula": "PrAs", "space_group": "Fm-3m", "property": "relaxed structure and ground state", "method": {"name": "revPBE+D3", "program": "our DFT code", "in_general": "The crystal is relaxed with density functional theory in our DFT code, a plane-wave PAW code, using revPBE+D3, with spin. That is revPBE, a GGA functional, with the D3(BJ) correction for dispersion forces. DFT starts from a learned potential's guess (PET-MAD or PET-OMat) where that lies near the starting structure, and from the starting structure too where the guess goes far. A few collinear magnetic orders are tried wherever a moment survives, and the relaxation keeps the starting symmetry unless such an order lowers it. All this is at 0 K, for perfectly ordered crystals, without zero-point energy, spin–orbit coupling or a Hubbard U.", "caveats": ["Holding 4f in the core can leave false steps in formation energy against La and Lu, which keep it in the valence. We haven't measured them in revPBE+D3. A frozen 4f shell overstates the lanthanides' contraction. In our r²SCAN tests against measured cells, insulators' volumes were typically 2% too large with Pr or Nd and 1 to 2% too small with Dy to Tm, against 0.5% too large with Y, La or Lu.", "Our PAW files hold the 4f electrons of Pr in the core, as those of a trivalent ion, so its 4f moments and levels are left out unless a method treats that shell by name."]}, "notes": ["Pr is calculated as trivalent, with its 4f electrons held in the core, so their moment and levels are left out. Its PAW file is pslibrary's, regenerated by Quantum ESPRESSO 7.5's atomic code with an added f projector that was set by agreement with VASP.", "Holding 4f in the core can leave false steps in formation energy against La and Lu, which keep it in the valence. We haven't measured them in revPBE+D3. A frozen 4f shell overstates the lanthanides' contraction. In our r²SCAN tests against measured cells, insulators' volumes were typically 2% too large with Pr or Nd and 1 to 2% too small with Dy to Tm, against 0.5% too large with Y, La or Lu."], "structure": {"cell": {"a": 5.996}, "sites": [["Pr", "4a", 0, 0, 0], ["As", "4b", 0.5, 0.5, 0.5]], "relaxed_in": "revPBE+D3", "starting_structure": "a measured one from the Crystallography Open Database", "before_relaxation": {"space_group": "Fm-3m", "cell": {"a": 5.997}, "sites": [["Pr", "4a", 0, 0, 0], ["As", "4b", 0.5, 0.5, 0.5]]}}, "values": {"volume_Å3_per_atom": 26.94, "density_g_per_cm3": 6.65, "formation_energy_eV_per_atom": -1.496, "band_gap_eV": 0.0, "magnetic_order_without_4f_moments": "none"}, "measured": ["Measured at an unlisted temperature: a = 5.997 Å (Wyckoff, Crystal Structures, volume 1, 1963; COD 9008698). The relaxed volume is 0.1% smaller."], "notes_on_the_results": {"notes": ["Relaxed PrAs: space group Fm-3m, 2 atoms in the primitive cell, 26.94 Å³ per atom, 6.65 g/cm³", "Neighbours: Pr has 6 As at 3.00 Å [PrAs₆ octahedron]. As has 6 Pr at 3.00 Å.", "Formation energy: −1.496 eV per atom, from double hcp Pr (space group P6_3/mmc) and grey As (space group R-3m).", "Magnetism: no moments. No lower state came from starting with parallel spins. Pr's 4f moment is left out, since its 4f electrons are held in the core.", "Band gap (revPBE+D3): none, so it is a metal. Its electrons could fill whole bands, but these overlap the next by at least 0.81 eV. The density of states at the Fermi level, averaged over about 0.1 eV, is 0.12 per eV per atom."]}, "run_times": {"this_calculation": ["Our DFT code, revPBE+D3 single point, 4 runs (2 atoms): from 1 s (1,024 k-points, light settings) to 4 s (1,024 k-points, spin-polarised, light settings) on 4 vCPUs, summing to 8 s.", "Our DFT code, revPBE+D3 relaxation, 2 runs (2 atoms): 4 s (12×12×12 k-mesh, 5 steps) and 12 s (16×16×16 k-mesh, 4 steps) on 4 vCPUs.", "Our DFT code, revPBE+D3 single point with band energies (2 atoms, 9×9×9 k-mesh, bands at 145 k-points): 1 s on 4 vCPUs (AMD EPYC).", "s-dftd3, D3 dispersion energies at several volumes (2 atoms): 1 s on 4 vCPUs (Intel Xeon).", "Together these used 1.7 vCPU-minutes."]}}